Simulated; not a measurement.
{"material": "amorphous Bi₅₃Ti₂₉La₁₈ oxide", "family": "optical oxide films and glasses", "design": {"base": "Bi", "second": "La", "second_percent": 18, "third": "Ti", "third_percent": 29, "fourth": null, "fourth_percent": 0}, "nominal_atomic_percent": {"Bi": 20.04, "La": 6.81, "O": 62.19, "Ti": 10.96}, "method": "One cell of this glass, which learned potentials quenched from the melt and DFT then relaxed. One cell's values scatter about the glass's. Springs kept the hot anions from pairing. So fast a quench leaves more disorder than a real glass has, and the composition may really crystallise or unmix. VASP then calculated the cells in r²SCAN+rVV10 at one k-point, without spin. A cell counts as relaxed if no force is over 0.15 eV/Å. A learned potential proposes how the ions follow a strain or a field, and directions in which it slides are pinned. That can leave one cell's modulus a fifth too high. The moduli are Voigt's averages, an upper bound. Neighbours are counted within 1.32 times the cation's usual distance to its three nearest anions, and their means are over the cations. The mean bond length averages each kind of bond's median. The formation energy is from the elements' crystals and molecules, whose runs had their own cutoff and k-meshes, with no correction. ε∞ and the Born charges are plain r²SCAN's. ε∞ and the Born charges are from our DFT code, by perturbation theory on a 3×3×3 mesh, and the ions' part of κ from its r²SCAN+rVV10 forces at one k-point. For the charges and the ions' part, our DFT code first relaxed each cell's atoms and volume again, in r²SCAN+rVV10. ε∞, the other values and any relaxed structure shown are of the cells as VASP had relaxed them. The spectrum is VASP's r²SCAN+U, with a U of 3 eV on La's 4f shell, in Dudarev's form. It is of independent electrons on a 2×2×2 mesh, with the empty bands raised by HSE06's shift from r²SCAN+U's levels. Tauc's line is fitted where α is 30,000 to 200,000 per cm, and no gap is given where it ends well below the cells' lowest transitions. The index is at 633 nm, from our DFT code's ε∞, with that spectrum's dispersion.", "check_against_measurements": {"summary": "Against measurements on dense films and bulk glasses of oxides and oxynitrides, this method's mean error, and its root-mean-square error in a change, were: density 1% low and 5% (45 cases); Young's modulus 18% low and 21% (29 cases); index 1% high and 3% (34 cases); dielectric constant κ 3% low and 37% (76 cases); Tauc gap 13% low and 23% (31 cases, and 1 with no value). Over amorphous materials of all sorts, they were 1% high and 2% for 50 bond lengths, and 1% high and 13% for 53 coordination numbers. No formation energy or thermal conductivity was compared. Those cases had ε∞, the Born charges and the forces from VASP, so the index and κ with our DFT code's haven't been compared with measurements. Those cases had no U on La, so the Tauc gap and the index with it haven't been compared with measurements.", "properties": {"density": {"bar": "met", "least_change_taken_as_resolved": "12%"}, "Young's modulus": {"bar": "missed, with an error in a change of 21% (23% among films), against a bar of 11% and 64% for predicting no change", "least_change_taken_as_resolved": "26%"}, "refractive index": {"bar": "missed, with an error in a change of 4.1% among films, against a bar of 3.5% and 19% for predicting no change", "least_change_taken_as_resolved": "7%"}, "dielectric constant κ": {"bar": "missed, with an error in a change of 37% (45% among films), against a bar of 15% and 90% for predicting no change", "least_change_taken_as_resolved": "57%"}, "Tauc gap": {"bar": "missed, with an error in a change of 23%, against a bar of 9% and 39% for predicting no change", "least_change_taken_as_resolved": "26%"}, "mean bond length": {"bar": "missed, with an error in a change of 2.7% among films, against a bar of 2% and 22% for predicting no change", "least_change_taken_as_resolved": "4%"}, "mean coordination number": {"bar": "missed, with an error in a change of 13% (15% among films), against a bar of 10% and 69% for predicting no change", "least_change_taken_as_resolved": "17%"}}}, "atoms_in_the_cell": {"Bi": 19, "La": 7, "O": 61, "Ti": 11}, "density_g_per_cm3": 6.89, "youngs_modulus_gpa": null, "mean_coordination": 5.486, "mean_bond_length_angstrom": 2.237, "formation_energy_ev_per_atom": -2.427, "static_dielectric_constant": 25.877, "refractive_index": 2.315, "tauc_gap_ev": 3.43, "bulk_modulus_gpa": null, "shear_modulus_gpa": null, "electronic_dielectric_constant": 5.032, "hse06_gap_between_levels_at_gamma_ev": 3.638, "failures": [], "structure_from_the_learned_potential": {"cubic_cell_side_angstrom": 11.634, "positions_angstrom": {"Bi": [[0.057, 10.658, 1.678], [8.863, 1.503, 0.31], [6.894, 10.944, 2.134], [5.851, 0.762, 9.881], [3.698, 1.746, 7.367], [8.921, 5.019, 11.183], [11.611, 7.049, 1.354], [3.195, 0.594, 0.841], [3.737, 9.747, 9.156], [0.787, 11.317, 7.708], [2.707, 4.752, 11.442], [8.805, 3.018, 3.555], [6.308, 5.432, 2.34], [2.773, 6.606, 3.999], [0.599, 1.683, 4.567], [9.547, 2.024, 7.317], [4.73, 2.576, 3.794], [0.6, 2.064, 10.213], [9.519, 10.43, 9.901]], "La": [[3.725, 8.529, 1.183], [11.42, 5.247, 8.743], [10.119, 10.409, 4.88], [9.371, 7.104, 3.657], [3.304, 5.778, 7.59], [3.045, 10.842, 4.243], [5.841, 8.415, 4.268]], "O": [[7.496, 6.122, 7.006], [0.273, 8.866, 0.466], [5.031, 10.292, 2.659], [10.94, 0.725, 6.243], [8.045, 8.77, 8.209], [4.29, 6.137, 11.432], [9.713, 4.732, 4.448], [0.857, 4.125, 4.241], [8.297, 1.98, 5.332], [2.095, 4.877, 9.47], [7.725, 11.479, 6.766], [7.552, 10.789, 4.171], [10.551, 9.122, 2.986], [5.924, 1.4, 0.371], [2.006, 6.911, 1.84], [4.663, 7.892, 9.02], [8.729, 8.436, 5.548], [7.349, 8.719, 2.271], [10.843, 3.579, 6.793], [3.182, 1.233, 3.021], [6.485, 1.378, 3.326], [11.506, 6.765, 4.875], [0.695, 11.217, 3.991], [6.51, 4.118, 4.098], [10.341, 6.879, 7.464], [3.334, 8.601, 3.778], [2.553, 8.655, 10.638], [5.18, 0.921, 5.54], [2.337, 7.625, 6.121], [7.435, 3.901, 0.552], [5.893, 10.461, 8.822], [10.4, 1.594, 3.426], [0.022, 9.804, 9.604], [2.07, 1.096, 8.883], [3.965, 3.136, 10.989], [5.486, 5.499, 8.972], [8.708, 4.575, 9.028], [7.343, 6.494, 10.77], [10.145, 11.487, 0.012], [2.348, 10.472, 1.724], [1.148, 0.906, 0.216], [7.929, 0.544, 10.253], [4.679, 6.7, 2.796], [3.251, 3.585, 6.71], [5.633, 9.497, 6.248], [8.765, 9.054, 11.357], [11.559, 9.292, 6.328], [0.943, 5.499, 6.821], [8.719, 6.606, 1.392], [5.848, 8.287, 11.629], [4.332, 10.844, 10.897], [1.067, 7.504, 8.507], [2.339, 0.59, 6.179], [4.994, 3.733, 1.781], [4.873, 6.068, 5.661], [7.19, 6.502, 4.281], [6.49, 3.782, 6.902], [10.956, 0.917, 8.921], [0.107, 6.589, 10.892], [6.431, 3.142, 9.843], [10.14, 2.86, 11.053]], "Ti": [[6.461, 5.282, 5.643], [5.527, 6.889, 10.303], [11.447, 4.883, 5.371], [0.579, 7.597, 6.535], [8.698, 7.484, 7.1], [0.836, 8.288, 10.158], [6.868, 9.978, 7.401], [6.943, 0.644, 5.154], [6.892, 4.415, 8.54], [7.672, 7.963, 0.542], [5.695, 3.148, 0.073]]}}, "structure_relaxed_by_dft": {"cubic_cell_side_angstrom": 11.582, "positions_angstrom": {"Bi": [[0.095, 10.704, 1.629], [8.848, 1.517, 0.282], [6.867, 10.93, 2.12], [5.83, 0.769, 9.825], [3.696, 1.769, 7.334], [8.929, 4.998, 11.163], [11.499, 7.142, 1.383], [3.244, 0.61, 0.876], [3.697, 9.717, 9.13], [0.766, 11.207, 7.629], [2.71, 4.694, 11.456], [8.756, 2.966, 3.509], [6.304, 5.382, 2.329], [2.751, 6.543, 3.968], [0.622, 1.663, 4.549], [9.493, 2.001, 7.309], [4.653, 2.585, 3.819], [0.659, 2.018, 10.142], [9.498, 10.397, 9.815]], "La": [[3.726, 8.502, 1.188], [11.358, 5.232, 8.71], [10.073, 10.382, 4.787], [9.303, 7.057, 3.674], [3.275, 5.817, 7.581], [3.026, 10.759, 4.248], [5.827, 8.368, 4.255]], "O": [[7.45, 6.08, 6.984], [0.267, 8.919, 0.4], [4.993, 10.28, 2.657], [10.848, 0.684, 6.213], [7.961, 8.711, 8.22], [4.304, 6.082, 11.392], [9.655, 4.695, 4.425], [0.849, 4.089, 4.196], [8.262, 1.953, 5.315], [2.067, 4.836, 9.476], [7.632, 11.445, 6.77], [7.545, 10.757, 4.164], [10.546, 9.0, 2.918], [5.968, 1.376, 0.391], [1.977, 6.901, 1.844], [4.619, 7.836, 8.947], [8.571, 8.429, 5.537], [7.298, 8.66, 2.277], [10.84, 3.53, 6.766], [3.05, 1.271, 3.062], [6.426, 1.359, 3.311], [11.452, 6.733, 4.834], [0.708, 11.112, 4.018], [6.488, 4.048, 4.098], [10.283, 6.872, 7.42], [3.364, 8.541, 3.757], [2.554, 8.576, 10.611], [5.123, 0.977, 5.517], [2.313, 7.629, 6.056], [7.446, 3.825, 0.579], [5.842, 10.399, 8.789], [10.332, 1.479, 3.381], [0.051, 9.768, 9.478], [2.106, 1.014, 8.855], [3.937, 3.03, 10.95], [5.468, 5.479, 8.92], [8.704, 4.583, 8.99], [7.312, 6.445, 10.752], [10.169, 11.46, 11.539], [2.353, 10.424, 1.737], [1.189, 0.869, 0.241], [7.942, 0.575, 10.138], [4.662, 6.641, 2.77], [3.247, 3.619, 6.641], [5.526, 9.498, 6.213], [8.73, 9.055, 11.329], [11.441, 9.26, 6.325], [0.938, 5.493, 6.776], [8.727, 6.593, 1.392], [5.832, 8.28, 11.541], [4.313, 10.815, 10.88], [1.117, 7.468, 8.442], [2.317, 0.64, 6.127], [4.949, 3.702, 1.763], [4.837, 6.032, 5.641], [7.144, 6.428, 4.282], [6.481, 3.716, 6.891], [10.901, 0.878, 8.861], [0.011, 6.625, 10.806], [6.412, 3.134, 9.813], [10.136, 2.876, 10.951]], "Ti": [[6.414, 5.223, 5.634], [5.508, 6.868, 10.249], [11.393, 4.847, 5.335], [0.565, 7.567, 6.496], [8.628, 7.465, 7.082], [0.831, 8.244, 10.101], [6.8, 9.915, 7.36], [6.899, 0.651, 5.147], [6.884, 4.4, 8.51], [7.643, 7.941, 0.543], [5.686, 3.12, 0.087]]}}, "notes_on_the_results": {"why_null": "Values of youngs_modulus_gpa, bulk_modulus_gpa and shear_modulus_gpa that aren't known to be sound are left out."}, "run_times": ["r²SCAN response to a field in our DFT code, 8 runs (98 to 103 atoms): 34 to 49 s each on one H100.", "r²SCAN+rVV10 relaxation in our DFT code, 4 runs (98 to 103 atoms): 140 to 344 s each on 8 vCPUs (AMD EPYC, Intel Xeon).", "r²SCAN+rVV10 force constants in our DFT code, along moves proposed by the learned potential PET-MAD-S 1.6, 4 runs (98 to 103 atoms): 200 to 733 s each on 8 vCPUs (AMD EPYC, Intel Xeon)."]}